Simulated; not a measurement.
{"formula": "SrRu2O6", "space_group": "P-31m", "property": "relaxed structure and formation energy", "method": {"name": "r²SCAN", "program": "dft", "known_error": "On oxides and halides in our tests, it missed measured formation enthalpies by 0.07 eV per atom and volumes by 1% on average. Its competing phases and elements may have used one too. Put on one zero, their energies agreed within 0.13 meV per atom in nine of ten, but about one magnetic run in fifty ended in another state."}, "notes": ["A learned potential took the relaxation's first steps, and DFT finished it. No distortion of lower symmetry was looked for, except any that an order of spins or orbitals brings, so the crystal may be unstable against one.", "The hull is built from a list of measured and predicted phases of these elements, in the same method. Most of those were relaxed by a learned potential and then loosely by DFT, which in a few left the potential's cell as it was.", "In our tests the cohesive energies of 22 transition metals missed by 0.4 eV per atom on average, and a compound carries its elements' errors in proportion.", "The formation energy is relative to fcc Sr (ferromagnetic in r²SCAN, unlike the real metal; the moments lower that metal by about 8 meV per Sr atom), hcp Ru and O₂ molecules.", "Its gap is called direct or indirect in the zone of the magnetic cell, which is twice as large as the crystal's primitive cell and folds its bands.", "The calculation leaves out spin–orbit coupling, which is strong on Ru, and can change or remove the moments, and with them the order and any gap.", "r²SCAN can choose the wrong magnetic order, or give one to a crystal that really has none."], "caution": "Some of these results are doubtful; see the notes after them.", "values": {"formation_energy_eV_per_atom": -1.666, "energy_above_hull_meV_per_atom": 0, "cohesive_energy_eV_per_atom": 5.16, "band_gap_eV": 1.07, "gap_is_direct": false, "least_direct_gap_eV": 1.19, "density_g_per_cm3": 5.17, "volume_Å3_per_atom": 13.76, "magnetic_order": "antiferromagnetic", "kind_of_order_is_decided_in_this_method": true, "net_moment_μB_per_formula_unit": 0.0, "dimensions_of_bonding": 3, "is_polar": false, "nearest_neighbours_Å": {"Ru–O": 1.94, "Sr–O": 2.53}, "neighbours": {"Sr": "6 O at 2.53 Å [SrO₆ octahedron, angles 85 to 95°]", "Ru": "6 O at 1.94 Å [RuO₆ octahedron, angles 78 to 96°]", "O": "2 Ru at 1.94 Å (102° apart) and 1 Sr at 2.53 Å"}, "shortest_distances_of_other_pairs_Å": {"Ru–Ru": 3.01, "Sr–Ru": 4.0}, "lowest_mixture_of_other_formulas": [{"formula": "Sr2Ru7O18", "space_group": "P-1", "share_of_atoms": 0.6, "formation_energy_eV_per_atom": -1.49, "structure_is_by_analogy": true}, {"formula": "SrRuO4", "space_group": "I4_1/a", "share_of_atoms": 0.4, "formation_energy_eV_per_atom": -1.81, "structure_is_from": "our own calculations"}], "energy_above_that_mixture_meV_per_atom": -48}, "measured": ["The measured band gap is about 0.4 eV, the onset of a broad continuum, at 10 K, by resonant inelastic x-ray scattering, on a single crystal, taken here to be of the form with space group P-31m (Suzuki et al., arXiv:1904.01930, 2019).", "The measured magnetic order is antiferromagnetic, in a G-type pattern, at 40 K, by neutron diffraction, on a powder (Tian et al., arXiv:1504.03642, 2015).", "The measured ordered moment of its Ru atoms is about 1.4 μB (quoted by Okamoto et al., arXiv:1703.04926, 2017).", "The measured Néel temperature is 565 K, by neutron diffraction and magnetisation, on a powder (Tian et al., arXiv:1504.03642, 2015).", "The measured direction of the moments is along c, at room temperature, by neutron diffraction, on a powder (Tian et al., arXiv:1504.03642, 2015).", "A measured gap includes the effects of vibrations and of spin–orbit coupling, which usually narrow it, and an optical one is lower again by the exciton's binding. Where the gap is indirect, a value that isn't said to be direct or indirect may be the lowest direct gap.", "A real order can be non-collinear, or repeat over a longer distance than any of the few arrangements that are calculated.", "An ordered moment that is measured by neutrons includes the orbital part, and in an antiferromagnet is lowered by zero-point fluctuations of the spins, while a calculated one is the spin within a sphere.", "Measured: band gap 0.4 eV (single crystal, 10 K, Ru L3 RIXS)."], "structure": {"cell": {"a": 5.216, "c": 5.255}, "sites": [["Sr", "1a", 0, 0, 0], ["Ru", "2d", "1/3", "2/3", 0.5], ["O", "6k", 0.379, 0, 0.2999]], "relaxed_in": "r²SCAN", "before_relaxation": {"source": "a calculated one from the Materials Project", "space_group": "P-31m", "cell": {"a": 5.224, "c": 5.245}, "sites": [["Sr", "1a", 0, 0, 0], ["Ru", "2d", "1/3", "2/3", 0.5], ["O", "6k", 0.3795, 0, 0.2991]]}}, "notes_on_the_results": {"notes": ["Through its 6 O, Sr shares corners with 12 Ru. Through its 6 O, Ru shares edges with 3 Ru, and corners with 6 Sr.", "Learned potentials relaxed some other structures of this formula and put them higher, and DFT didn't calculate them. The nearest is in space group Imm2, and is estimated to lie about 155 meV per atom higher.", "The relaxed crystal is itself among the listed phases, one from the Materials Project, and the Materials Project or the COD lists a sample in its space group.", "Without a U, the gap in r²SCAN of a compound with moments on an open d shell can be several times too narrow."]}, "run_times": {"relaxation_and_ground_state": ["r²SCAN single point, 12 runs: from 5 s (9 atoms, 81 k-points, spin-polarised) to 39 s (18 atoms, 96 k-points, spin-polarised, light settings) on 4 vCPUs, summing to 2.5 min.", "r²SCAN single point, 2 runs (18 atoms, 96 k-points, spin-polarised, light settings): 8 to 10 s each on 16 vCPUs.", "r²SCAN relaxation (9 atoms, 392 k-points, spin-polarised, 7 steps): 9 s on 16 vCPUs (AMD EPYC).", "r²SCAN relaxation, 3 runs: from 13 s (9 atoms, 392 k-points, 6 steps) to 27 s (18 atoms, 48 k-points, spin-polarised, 6 steps) on 4 vCPUs (Intel Xeon), summing to 59 s.", "r²SCAN single point with band energies, 3 runs (18 atoms, 196 k-points, spin-polarised): from 30 s (bands at 16 k-points) to 36 s (bands at 36 k-points) on 4 vCPUs (Intel Xeon), summing to 97 s.", "Together these used 28 vCPU-minutes."]}}